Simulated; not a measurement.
{"formula": "Ni5Cu2Al", "space_group": "I4/mmm", "property": "magnetic moments under pressure", "method": {"name": "r²SCAN, from cells of slightly less and more volume with the shape and atoms relaxed, at 0 K", "program": "dft", "known_error": "In our tests of r²SCAN on three strongly magnetic metals, the net moment's fall with pressure was within 12% of the measured one in two of them, but three times too small in YFe₂, and in 29 crystals whose d ln m/d ln V was 1 or more, another meta-GGA found no magnetic order in half, and typically differed by a factor of two in the rest."}, "notes": ["The remaining notes are on the crystal's structure and ground state.", "r²SCAN can give a metal moments that are too large, or that the real one lacks, and can choose the wrong order."], "caution": "The crystal's structure or ground state is in some doubt; see the notes after the results.", "values": {"log_moment_slope_with_log_volume": 1.87, "hydrostatic_bulk_modulus_GPa": 195}, "structure": {"cell": {"a": 3.566, "c": 13.772}, "sites": [["Ni", "2a", 0, 0, 0], ["Ni", "8g", 0, 0.5, 0.1239], ["Cu", "4e", 0, 0, 0.2496], ["Al", "2b", 0, 0, 0.5]], "relaxed_in": "r²SCAN", "starting_structure": "a calculated one from the Alexandria database"}, "ground_state": {"method": "r²SCAN", "program": "dft", "energy_above_hull_meV_per_atom": 33, "magnetic_order": "ferromagnetic", "kind_of_order_is_decided_in_this_method": false}, "notes_on_the_results": {"notes": ["With 2% less and more volume (steps of 0.02 in ln V), and the shape and atoms relaxed, in the same magnetic order, the pressure changes by +4.08 and −3.70 GPa, which is a bulk modulus of 195 GPa. Each 1% of volume changes a by 0.32% and c by 0.36%.", "The integral of the spin density's size, which is 0.29 μB per atom, changes by −3.77% when squeezed and by +3.72% when stretched, so d ln m/d ln V is 1.87. The net moment changes by −0.060 and +0.060 μB per formula unit.", "The remaining notes are on the crystal's structure and ground state.", "The magnetic order is undecided, since the lowest states are too close to rank with confidence."]}, "run_times": {"this_property": ["r²SCAN relaxation in a fixed cell, 5 runs (8 atoms, 1,125 k-points, spin-polarised): from 12 s (1 step) to 23 s (3 steps) on 16 vCPUs (AMD EPYC), summing to 86 s."]}}